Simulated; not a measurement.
{"formula": "Ra3TeSe2", "space_group": "P-3m1", "property": "refractive index and optical absorption", "method": {"name": "r²SCAN+rVV10 by independent particles, moved to HSE06's gap, without excitons, local fields, phonons or spin–orbit coupling", "program": "dft", "known_error": "In our tests on 54 crystals with direct gaps over 1.2 eV, it missed the refractive index measured below the gap by 3% on average, while Abbe numbers were about a quarter too high, and absorption near the edge was often only half the measured."}, "notes": ["If p, d or f levels of Te form a band edge, spin–orbit coupling mixes them, which can shrink the spread between polarisations.", "The onsets share the error of HSE06's gap. In our tests on 150 semiconductors to which it gave 1 to 4 eV, HSE06 missed the measured gap by 0.3 eV on average, and was up to about 1 eV too narrow in ionic ones.", "The remaining notes are on the crystal's structure and ground state.", "Nearly all the compounds of Ra from which the hull is built are copies of like elements' compounds, so a missing competing phase is likelier than usual.", "The gap in r²SCAN+rVV10 is typically 20 to 30% too narrow, by our tests.", "With spin–orbit coupling a gap in r²SCAN+rVV10 is usually too narrow, so it needn't be nearer the real one than the gap without."], "caution": "Some of these results are doubtful; see the notes after them.", "structure": {"cell": {"a": 4.903, "c": 12.037}, "sites": [["Ra", "1a", 0, 0, 0], ["Ra", "2d", "1/3", "2/3", 0.3201], ["Te", "1b", 0, 0, 0.5], ["Se", "2d", "1/3", "2/3", 0.8399]], "relaxed_in": "r²SCAN+rVV10", "starting_structure": "a guess, made by putting other elements into another crystal's structure, with its cell estimated from like compounds, by learned potentials and a fit to DFT's volumes"}, "values": {"refractive_index_at_long_wavelengths": 2.21, "electronic_permittivity": 4.9, "refractive_index_at_589_nm": 2.36, "birefringence_at_long_wavelengths": 0.006, "birefringence_at_589_nm": 0.004, "abbe_number": 9.5, "onset_of_direct_absorption_at_1_per_μm_eV": 2.88, "onset_above_band_gap_eV": 0.22, "onset_of_direct_absorption_at_10_per_μm_eV": 3.25, "direct_absorption_at_589_nm_per_μm": 0, "efficiency_of_an_ideal_solar_cell_0.5_μm_thick_by_direct_absorption_percent": 5.5}, "ground_state": {"method": "r²SCAN+rVV10", "program": "dft", "energy_above_hull_meV_per_atom": 10, "magnetic_order": "none"}, "notes_on_the_results": {"notes": ["Every transition is moved up by 0.47 eV, which makes the least direct gap 2.86 eV, as in HSE06. The band gap in HSE06 is 2.66 eV, and without phonons nothing is absorbed between the two.", "The transition across r²SCAN+rVV10's least direct gap, at M, is allowed: its Kane energy 2|p|²/m is 1.09 eV, as a mean over polarisations (1.6 across c and 0.00 along c). Another strong transition lies only 0.11 eV higher, and isn't counted.", "Some polarisation reaches 1 per μm at 2.87 eV, and at 2.97 eV all of them do, a spread of 0.11 eV. By axis, it is first reached at 2.87 eV across c and 2.97 eV along c.", "Up to 10 eV, the mean ε₂, smoothed by 0.1 eV, has a peak of 7.8 at 7.0 eV.", "Sunlight (AM1.5G) offers 4.4 mA/cm² above the band gap of 2.66 eV, of which a film 500 nm thick on a mirror, with no reflection at its front, absorbs 2.5 by direct transitions. With only the radiative loss of a perfect absorber with that gap, a film's efficiency would be 5.5%.", "Spin–orbit coupling, which is left out, narrows the least direct gap by 0.27 eV, and may move the onsets by as much. The Abbe number would be lower, with the edge so near to blue light."]}, "run_times": {"this_property": ["HSE06 single point with band energies (6 atoms, 50 k-points, bands at 2 k-points): 34 s on 16 vCPUs (Intel Xeon).", "r²SCAN+rVV10 single point with independent-particle optics, 2 runs (6 atoms, 72 k-points): 38 s (1 k-point for the optics, 29 empty bands) and 9.6 min (57 empty bands, k·p interpolation between the k-points) on 4 vCPUs (Intel Xeon).", "Together these used 50 vCPU-minutes."]}}